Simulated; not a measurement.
{"formula": "Zn2NiMn3O8", "space_group": "C2/m", "property": "a calculation that gave no result", "of": {"calculation": "magnetocrystalline anisotropy", "settings": {"functional": "r2SCAN", "self-consistent": false}}, "method": {"name": "magnetocrystalline anisotropy, for the crystal as relaxed in r²SCAN+U (U = 2.4 eV on Ni and 1.7 eV on Mn)", "program": "dft"}, "notes": ["The remaining notes are on the crystal's structure and ground state.", "In our tests on oxides, the gap in r²SCAN with a U missed measured ones by 0.5 eV on average, and was about as often too wide as too narrow.", "r²SCAN+U can choose the wrong magnetic order, or give one to a crystal that really has none."], "structure": {"cell": {"a": 10.063, "b": 5.954, "c": 5.962, "beta": 124.95}, "sites": [["Zn", "4i", 0.3748, 0, 0.6017], ["Ni", "2a", 0, 0, 0], ["Mn", "2c", 0, 0, 0.5], ["Mn", "4e", 0.25, 0.25, 0], ["O", "4i", 0.2305, 0, 0.7182], ["O", "4i", 0.2453, 0, 0.1994], ["O", "8j", 0.0128, 0.2247, 0.7458]], "relaxed_in": "r²SCAN+U (U = 2.4 eV on Ni and 1.7 eV on Mn)", "starting_structure": "a guess, made by putting other elements into another crystal's structure, and relaxing or resizing it with learned potentials"}, "ground_state": {"method": "r²SCAN+U", "program": "dft", "energy_above_hull_meV_per_atom": 15, "magnetic_order": "ferrimagnetic"}, "notes_on_the_results": {"notes": ["The anisotropy is not settled, since the spins' response to spin–orbit coupling comes out unstable. An unstable response may be the method's fault, or the calculated collinear order may be no minimum."]}, "run_times": {"this_calculation": ["r²SCAN single point with force-theorem magnetic anisotropy, stopped by an error, 3 runs (14 atoms, 5×5×5 k-mesh, spin-polarised): 30 to 67 s each on 16 vCPUs (AMD EPYC), summing to 2.2 min."]}}